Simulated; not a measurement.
{"material": "amorphous GeZnO₃ on 4H-SiC", "family": "amorphous insulators on GaN and silicon carbide", "design": {"channel": "4H-SiC", "host": "Ge", "guest": "Zn", "share": 0.5, "nitrogen": 0}, "what": "one periodic stack of amorphous GeZnO₃ and 4H-SiC(0001), with two interfaces", "formula": "Zn23C120Ge23H24O81Si120", "method": "Quenched from the melt with the learned potential PET-MAD, and partly relaxed in r²SCAN with the channel's inner planes held. The barriers use this stack's line-up, HSE06 edges for the channel, and dielectric-dependent PBE0 edges for the vibrating glass. The channel is two mirrored halves, whose backs are capped with hydrogen and face each other across a gap.", "check_against_measurements": {"summary": "Barriers for holes were compared with 18 photoemission values from three groups, mostly of simple oxides on GaN. A change of insulator within one group's values was 0.63 eV off, against 1.03 eV for predicting no change, but among the metal oxides alone it was hardly better than predicting no change. Barriers for electrons failed the same check (1.6 eV off, no better than no change), and oxynitrides, the interface's own dipole and the other properties are unchecked.", "properties": {"barrier for holes": {"bar": "missed, with an error in a change of 0.63 eV, where 0.5 was allowed and predicting no change gives 1.03", "least_change_taken_as_resolved": "0.65 eV"}}, "failed": {"barrier for electrons": "an error in a change of 1.63 eV, against a bar of 0.50 and 1.60 for predicting no change"}}, "known_limit": "Against 12 measured cases on GaN and SiC, ten of this method's conduction edges were within about 0.8 eV, as often high as low. MgO's was about 3 eV too low, and that of an oxide of Al and Ti 1.5 eV too high. So a change in the barrier for electrons between insulators was no better than predicting none.", "caveats": ["By our own rule, a cell is partly crystallised if its cations' strongest Bragg peak is over half a perfect crystal's. Glassy ones have 0.15 to 0.4 of it, and some lie between.", "The hybrid's gaps of these glasses can miss those of real films by about 2 eV either way. Silica's is 9.9 eV against a measured 8.9 (Afanas'ev and Stesmans, 2000), and MgO's barriers on GaN are 2.3 eV for holes and 0.1 for electrons, against a measured 1.2 and 2.8 (Supardan and colleagues, 2019)."], "quench_ps": 14.1, "partly_crystallised": false, "strongest_bragg_peak_of_the_cations": 0.285, "barriers_ev": {"electrons": -0.682, "holes": 2.361}, "r2scan_gap_at_one_k_point_ev": 1.727, "largest_force_left_ev_angstrom": 0.077, "structure_from_learned_potential": {"lattice_angstrom": [[9.228, 5.328, 0.0], [-9.228, 5.328, 0.0], [0.0, 0.0, 46.273]], "sites_fractional": [["Si", 0.999, 0.5034, 0.5923], ["Si", 0.1636, 0.8351, 0.5924], ["Si", 0.9986, 0.0061, 0.5928], ["Si", 0.1698, 0.3372, 0.5915], ["Si", 0.3312, 0.6701, 0.5929], ["Si", 0.3318, 0.1715, 0.5926], ["Si", 0.4992, 0.5018, 0.5908], ["Si", 0.6649, 0.834, 0.592], ["Si", 0.4984, 0.001, 0.5936], ["Si", 0.6673, 0.334, 0.5918], ["Si", 0.8263, 0.6634, 0.5912], ["Si", 0.8333, 0.1671, 0.5924], ["C", 0.1645, 0.6691, 0.5785], ["C", 0.3311, 0.0032, 0.5795], ["C", 0.1656, 0.1692, 0.5783], ["C", 0.3336, 0.5034, 0.5785], ["C", 0.499, 0.8347, 0.5789], ["C", 0.5003, 0.3345, 0.5786], ["C", 0.6641, 0.6674, 0.5778], ["C", 0.8322, 0.0015, 0.5787], ["C", 0.6671, 0.1677, 0.5793], ["C", 0.8326, 0.5005, 0.578], ["C", 0.9954, 0.8353, 0.5799], ["C", 0.0009, 0.3359, 0.5794], ["Si", 0.1663, 0.6672, 0.538], ["Si", 0.3329, 0.0005, 0.5384], ["Si", 0.1664, 0.1668, 0.5377], ["Si", 0.3334, 0.5008, 0.5377], ["Si", 0.4996, 0.8335, 0.5382], ["Si", 0.4999, 0.333, 0.5378], ["Si", 0.666, 0.6667, 0.5374], ["Si", 0.8332, 0.0003, 0.5379], ["Si", 0.6666, 0.1666, 0.5382], ["Si", 0.8334, 0.5, 0.5376], ["Si", 0.9993, 0.8339, 0.5383], ["Si", 0.0002, 0.3338, 0.5381], ["C", 0.1667, 0.5, 0.5243], ["C", 0.3333, 0.8333, 0.5243], ["C", 0.1667, 1.0, 0.5243], ["C", 0.3333, 0.3333, 0.5243], ["C", 0.5, 0.6667, 0.5243], ["C", 0.5, 0.1667, 0.5243], ["C", 0.6667, 0.5, 0.5243], ["C", 0.8333, 0.8333, 0.5243], ["C", 0.6667, 1.0, 0.5243], ["C", 0.8333, 0.3333, 0.5243], ["C", 0.0, 0.6667, 0.5243], ["C", 0.0, 0.1667, 0.5243], ["Si", 0.1667, 0.5, 0.4834], ["Si", 0.3333, 0.8333, 0.4834], ["Si", 0.1667, 1.0, 0.4834], ["Si", 0.3333, 0.3333, 0.4834], ["Si", 0.5, 0.6667, 0.4834], ["Si", 0.5, 0.1667, 0.4834], ["Si", 0.6667, 0.5, 0.4834], ["Si", 0.8333, 0.8333, 0.4834], ["Si", 0.6667, 1.0, 0.4834], ["Si", 0.8333, 0.3333, 0.4834], ["Si", 0.0, 0.6667, 0.4834], ["Si", 0.0, 0.1667, 0.4834], ["C", 0.1667, 0.6667, 0.4698], ["C", 0.3333, 0.0, 0.4698], ["C", 0.1667, 0.1667, 0.4698], ["C", 0.3333, 0.5, 0.4698], ["C", 0.5, 0.8333, 0.4698], ["C", 0.5, 0.3333, 0.4698], ["C", 0.6667, 0.6667, 0.4698], ["C", 0.8333, 0.0, 0.4698], ["C", 0.6667, 0.1667, 0.4698], ["C", 0.8333, 0.5, 0.4698], ["C", 0.0, 0.8333, 0.4698], ["C", 0.0, 0.3333, 0.4698], ["Si", 0.1667, 0.6667, 0.429], ["Si", 0.3333, 0.0, 0.429], ["Si", 0.1667, 0.1667, 0.429], ["Si", 0.3333, 0.5, 0.429], ["Si", 0.5, 0.8333, 0.429], ["Si", 0.5, 0.3333, 0.429], ["Si", 0.6667, 0.6667, 0.429], ["Si", 0.8333, 0.0, 0.429], ["Si", 0.6667, 0.1667, 0.429], ["Si", 0.8333, 0.5, 0.429], ["Si", 0.0, 0.8333, 0.429], ["Si", 0.0, 0.3333, 0.429], ["C", 1.0, 0.5, 0.4155], ["C", 0.1667, 0.8333, 0.4155], ["C", 0.0, 0.0, 0.4155], ["C", 0.1667, 0.3333, 0.4155], ["C", 0.3333, 0.6667, 0.4155], ["C", 0.3333, 0.1667, 0.4155], ["C", 0.5, 0.5, 0.4155], ["C", 0.6667, 0.8333, 0.4155], ["C", 0.5, 1.0, 0.4155], ["C", 0.6667, 0.3333, 0.4155], ["C", 0.8333, 0.6667, 0.4155], ["C", 0.8333, 0.1667, 0.4155], ["Si", 1.0, 0.5, 0.3746], ["Si", 0.1667, 0.8333, 0.3746], ["Si", 0.0, 0.0, 0.3746], ["Si", 0.1667, 0.3333, 0.3746], ["Si", 0.3333, 0.6667, 0.3746], ["Si", 0.3333, 0.1667, 0.3746], ["Si", 0.5, 0.5, 0.3746], ["Si", 0.6667, 0.8333, 0.3746], ["Si", 0.5, 1.0, 0.3746], ["Si", 0.6667, 0.3333, 0.3746], ["Si", 0.8333, 0.6667, 0.3746], ["Si", 0.8333, 0.1667, 0.3746], ["C", 0.1667, 0.6667, 0.3609], ["C", 0.3333, 0.0, 0.3609], ["C", 0.1667, 0.1667, 0.3609], ["C", 0.3333, 0.5, 0.3609], ["C", 0.5, 0.8333, 0.3609], ["C", 0.5, 0.3333, 0.3609], ["C", 0.6667, 0.6667, 0.3609], ["C", 0.8333, 0.0, 0.3609], ["C", 0.6667, 0.1667, 0.3609], ["C", 0.8333, 0.5, 0.3609], ["C", 0.0, 0.8333, 0.3609], ["C", 0.0, 0.3333, 0.3609], ["H", 0.1667, 0.6667, 0.3378], ["H", 0.3333, 0.0, 0.3378], ["H", 0.1667, 0.1667, 0.3378], ["H", 0.3333, 0.5, 0.3378], ["H", 0.5, 0.8333, 0.3378], ["H", 0.5, 0.3333, 0.3378], ["H", 0.6667, 0.6667, 0.3378], ["H", 0.8333, 0.0, 0.3378], ["H", 0.6667, 0.1667, 0.3378], ["H", 0.8333, 0.5, 0.3378], ["H", 0.0, 0.8333, 0.3378], ["H", 0.0, 0.3333, 0.3378], ["Si", 0.0038, 0.5011, 0.9986], ["Si", 0.1677, 0.8329, 0.9988], ["Si", 0.9973, 0.004, 0.0013], ["Si", 0.1764, 0.3361, 0.9993], ["Si", 0.3378, 0.6692, 0.001], ["Si", 0.3312, 0.1661, 0.9993], ["Si", 0.5053, 0.5068, 0.0018], ["Si", 0.668, 0.8365, 0.001], ["Si", 0.5, 0.0009, 0.998], ["Si", 0.6664, 0.3386, 0.9984], ["Si", 0.831, 0.6661, 0.0], ["Si", 0.8364, 0.1677, 0.9993], ["C", 0.1673, 0.6671, 0.0133], ["C", 0.3332, 0.0008, 0.0127], ["C", 0.1675, 0.1676, 0.0137], ["C", 0.3367, 0.5023, 0.0144], ["C", 0.5021, 0.837, 0.014], ["C", 0.5, 0.3341, 0.0129], ["C", 0.6704, 0.6713, 0.0149], ["C", 0.8327, 0.0035, 0.0146], ["C", 0.669, 0.1713, 0.0113], ["C", 0.8351, 0.5005, 0.0127], ["C", 0.0001, 0.8346, 0.0125], ["C", 0.0047, 0.3345, 0.0121], ["Si", 0.1664, 0.6667, 0.0541], ["Si", 0.3332, 0.9998, 0.0538], ["Si", 0.167, 0.167, 0.0544], ["Si", 0.3337, 0.5003, 0.0547], ["Si", 0.5002, 0.8342, 0.0544], ["Si", 0.5001, 0.3329, 0.0541], ["Si", 0.6674, 0.6677, 0.055], ["Si", 0.833, 0.0009, 0.0549], ["Si", 0.667, 0.1676, 0.0534], ["Si", 0.8337, 0.4998, 0.0539], ["Si", 0.0001, 0.8333, 0.054], ["Si", 0.0009, 0.3336, 0.0537], ["C", 0.1667, 0.5, 0.0679], ["C", 0.3333, 0.8333, 0.0679], ["C", 0.1667, 1.0, 0.0679], ["C", 0.3333, 0.3333, 0.0679], ["C", 0.5, 0.6667, 0.0679], ["C", 0.5, 0.1667, 0.0679], ["C", 0.6667, 0.5, 0.0679], ["C", 0.8333, 0.8333, 0.0679], ["C", 0.6667, 1.0, 0.0679], ["C", 0.8333, 0.3333, 0.0679], ["C", 0.0, 0.6667, 0.0679], ["C", 0.0, 0.1667, 0.0679], ["Si", 0.1667, 0.5, 0.1088], ["Si", 0.3333, 0.8333, 0.1088], ["Si", 0.1667, 1.0, 0.1088], ["Si", 0.3333, 0.3333, 0.1088], ["Si", 0.5, 0.6667, 0.1088], ["Si", 0.5, 0.1667, 0.1088], ["Si", 0.6667, 0.5, 0.1088], ["Si", 0.8333, 0.8333, 0.1088], ["Si", 0.6667, 1.0, 0.1088], ["Si", 0.8333, 0.3333, 0.1088], ["Si", 0.0, 0.6667, 0.1088], ["Si", 0.0, 0.1667, 0.1088], ["C", 0.1667, 0.6667, 0.1225], ["C", 0.3333, 0.0, 0.1225], ["C", 0.1667, 0.1667, 0.1225], ["C", 0.3333, 0.5, 0.1225], ["C", 0.5, 0.8333, 0.1225], ["C", 0.5, 0.3333, 0.1225], ["C", 0.6667, 0.6667, 0.1225], ["C", 0.8333, 0.0, 0.1225], ["C", 0.6667, 0.1667, 0.1225], ["C", 0.8333, 0.5, 0.1225], ["C", 0.0, 0.8333, 0.1225], ["C", 0.0, 0.3333, 0.1225], ["Si", 0.1667, 0.6667, 0.1633], ["Si", 0.3333, 0.0, 0.1633], ["Si", 0.1667, 0.1667, 0.1633], ["Si", 0.3333, 0.5, 0.1633], ["Si", 0.5, 0.8333, 0.1633], ["Si", 0.5, 0.3333, 0.1633], ["Si", 0.6667, 0.6667, 0.1633], ["Si", 0.8333, 0.0, 0.1633], ["Si", 0.6667, 0.1667, 0.1633], ["Si", 0.8333, 0.5, 0.1633], ["Si", 0.0, 0.8333, 0.1633], ["Si", 0.0, 0.3333, 0.1633], ["C", 1.0, 0.5, 0.1767], ["C", 0.1667, 0.8333, 0.1767], ["C", 0.0, 0.0, 0.1767], ["C", 0.1667, 0.3333, 0.1767], ["C", 0.3333, 0.6667, 0.1767], ["C", 0.3333, 0.1667, 0.1767], ["C", 0.5, 0.5, 0.1767], ["C", 0.6667, 0.8333, 0.1767], ["C", 0.5, 1.0, 0.1767], ["C", 0.6667, 0.3333, 0.1767], ["C", 0.8333, 0.6667, 0.1767], ["C", 0.8333, 0.1667, 0.1767], ["Si", 1.0, 0.5, 0.2177], ["Si", 0.1667, 0.8333, 0.2177], ["Si", 0.0, 0.0, 0.2177], ["Si", 0.1667, 0.3333, 0.2177], ["Si", 0.3333, 0.6667, 0.2177], ["Si", 0.3333, 0.1667, 0.2177], ["Si", 0.5, 0.5, 0.2177], ["Si", 0.6667, 0.8333, 0.2177], ["Si", 0.5, 1.0, 0.2177], ["Si", 0.6667, 0.3333, 0.2177], ["Si", 0.8333, 0.6667, 0.2177], ["Si", 0.8333, 0.1667, 0.2177], ["C", 0.1667, 0.6667, 0.2313], ["C", 0.3333, 0.0, 0.2313], ["C", 0.1667, 0.1667, 0.2313], ["C", 0.3333, 0.5, 0.2313], ["C", 0.5, 0.8333, 0.2313], ["C", 0.5, 0.3333, 0.2313], ["C", 0.6667, 0.6667, 0.2313], ["C", 0.8333, 0.0, 0.2313], ["C", 0.6667, 0.1667, 0.2313], ["C", 0.8333, 0.5, 0.2313], ["C", 0.0, 0.8333, 0.2313], ["C", 0.0, 0.3333, 0.2313], ["H", 0.1667, 0.6667, 0.2544], ["H", 0.3333, 0.0, 0.2544], ["H", 0.1667, 0.1667, 0.2544], ["H", 0.3333, 0.5, 0.2544], ["H", 0.5, 0.8333, 0.2544], ["H", 0.5, 0.3333, 0.2544], ["H", 0.6667, 0.6667, 0.2544], ["H", 0.8333, 0.0, 0.2544], ["H", 0.6667, 0.1667, 0.2544], ["H", 0.8333, 0.5, 0.2544], ["H", 0.0, 0.8333, 0.2544], ["H", 0.0, 0.3333, 0.2544], ["Zn", 0.2944, 0.7087, 0.8787], ["O", 0.0365, 0.072, 0.7347], ["O", 0.1943, 0.4735, 0.7583], ["O", 0.3302, 0.1519, 0.9046], ["O", 0.342, 0.6674, 0.9662], ["O", 0.137, 0.2292, 0.9165], ["Zn", 0.0565, 0.3486, 0.7865], ["Ge", 0.3933, 0.5613, 0.7634], ["O", 0.8786, 0.4489, 0.9092], ["Ge", 0.3102, 0.608, 0.8213], ["Ge", 0.9649, 0.1436, 0.6555], ["O", 0.1223, 0.7652, 0.7409], ["O", 0.3898, 0.7276, 0.7883], ["Zn", 0.1731, 0.8297, 0.7015], ["O", 0.7299, 0.577, 0.9108], ["O", 0.3016, 0.9815, 0.6763], ["O", 0.9333, 0.8512, 0.7768], ["Ge", 0.0909, 0.1804, 0.8796], ["Ge", 0.5936, 0.8558, 0.7842], ["O", 0.839, 0.1587, 0.9626], ["Zn", 0.0375, 0.5928, 0.8304], ["O", 0.9681, 0.3118, 0.6698], ["Ge", 0.8099, 0.9826, 0.9438], ["Zn", 0.0379, 0.6252, 0.9267], ["Ge", 0.8357, 0.2524, 0.857], ["Zn", 0.736, 0.695, 0.7909], ["O", 0.7049, 0.0081, 0.9173], ["Zn", 0.1865, 0.6349, 0.7472], ["O", 0.4134, 0.4277, 0.744], ["O", 0.4193, 0.2453, 0.8188], ["O", 0.0058, 0.0264, 0.6288], ["Ge", 0.6915, 0.822, 0.6637], ["O", 0.8797, 0.4366, 0.8531], ["O", 0.5698, 0.2709, 0.7676], ["O", 0.0538, 0.8068, 0.9089], ["Ge", 0.609, 0.7863, 0.8517], ["O", 0.1831, 0.3454, 0.6276], ["Zn", 0.8274, 0.3211, 0.9421], ["O", 0.4966, 0.0016, 0.6278], ["O", 0.4066, 0.9138, 0.9013], ["O", 0.2467, 0.2908, 0.8591], ["O", 0.7975, 0.4776, 0.6711], ["O", 0.6607, 0.1761, 0.6788], ["O", 0.495, 0.9971, 0.9635], ["O", 0.4997, 0.4945, 0.6268], ["O", 0.4286, 0.6378, 0.8533], ["O", 0.6192, 0.4165, 0.8617], ["Zn", 0.1657, 0.0055, 0.6517], ["Zn", 0.2136, 0.1853, 0.717], ["Ge", 0.2956, 0.248, 0.9338], ["O", 0.7097, 0.5148, 0.8029], ["Zn", 0.4228, 0.1045, 0.7887], ["O", 0.989, 0.7686, 0.6839], ["Zn", 0.9824, 0.6673, 0.6494], ["O", 0.0867, 0.1811, 0.7922], ["Ge", 0.6036, 0.3616, 0.8241], ["O", 0.6814, 0.6545, 0.6743], ["O", 0.22, 0.6358, 0.9155], ["O", 0.7161, 0.5, 0.7347], ["O", 0.8196, 0.656, 0.9643], ["O", 0.8396, 0.987, 0.6754], ["O", 0.2333, 0.6823, 0.6823], ["O", 0.0049, 0.4895, 0.9627], ["O", 0.98, 0.007, 0.9659], ["Ge", 0.9071, 0.8277, 0.886], ["O", 0.792, 0.014, 0.7746], ["O", 0.3206, 0.1621, 0.9638], ["Zn", 0.4257, 0.3264, 0.8794], ["O", 0.4053, 0.2101, 0.7181], ["O", 0.8058, 0.6414, 0.6266], ["O", 0.8397, 0.166, 0.6281], ["O", 0.3151, 0.4817, 0.6753], ["Ge", 0.9717, 0.0379, 0.7694], ["O", 0.5881, 0.9351, 0.8582], ["Zn", 0.2621, 0.2872, 0.8162], ["O", 0.5245, 0.5253, 0.9671], ["Zn", 0.1552, 0.505, 0.6516], ["O", 0.0018, 0.6362, 0.7904], ["O", 0.5691, 0.0105, 0.7874], ["O", 0.6646, 0.2378, 0.8204], ["Zn", 0.3572, 0.828, 0.9436], ["O", 0.1588, 0.1899, 0.6725], ["O", 0.2059, 0.3435, 0.9642], ["Ge", 0.083, 0.8123, 0.7759], ["O", 0.153, 0.8331, 0.6279], ["O", 0.4591, 0.4044, 0.9211], ["O", 0.6732, 0.3425, 0.6276], ["O", 0.5306, 0.8038, 0.6782], ["O", 0.6689, 0.3586, 0.9614], ["O", 0.6795, 0.1955, 0.88], ["Zn", 0.4795, 0.1622, 0.6825], ["O", 0.3176, 0.6679, 0.6276], ["Ge", 0.5301, 0.3564, 0.74], ["Zn", 0.9906, 0.8408, 0.9478], ["Zn", 0.3512, 0.8515, 0.6505], ["O", 0.6736, 0.8281, 0.6267], ["O", 0.8624, 0.3108, 0.7742], ["O", 0.4918, 0.3584, 0.6695], ["Zn", 0.801, 0.4559, 0.7715], ["O", 0.7257, 0.7735, 0.8741], ["O", 0.3865, 0.6752, 0.7302], ["O", 0.0313, 0.9978, 0.8694], ["Ge", 0.7462, 0.1625, 0.7961], ["O", 0.9937, 0.5051, 0.6281], ["O", 0.9037, 0.6794, 0.865], ["O", 0.1281, 0.4648, 0.8209], ["O", 0.5964, 0.7125, 0.7637], ["O", 0.6672, 0.8084, 0.8154], ["O", 0.3212, 0.1873, 0.628], ["Ge", 0.6541, 0.4968, 0.6501], ["O", 0.8478, 0.1598, 0.8263], ["O", 0.2272, 0.9661, 0.7883], ["O", 0.9575, 0.2308, 0.8791], ["O", 0.878, 0.896, 0.9202], ["O", 0.6783, 0.8452, 0.9657], ["O", 0.2445, 0.7206, 0.8403], ["Ge", 0.6376, 0.5006, 0.943], ["Zn", 0.2092, 0.4973, 0.943], ["Ge", 0.7966, 0.3091, 0.6592], ["O", 0.1593, 0.8228, 0.9632], ["Ge", 0.3775, 0.6521, 0.6929], ["O", 0.3782, 0.4955, 0.8015], ["Zn", 0.2447, 0.9561, 0.9028], ["Ge", 0.593, 0.0152, 0.8917], ["Zn", 0.8214, 0.6316, 0.704], ["Ge", 0.7973, 0.5055, 0.8816], ["Ge", 0.327, 0.3405, 0.6523]]}, "structure_after_r2scan": {"lattice_angstrom": [[9.228, 5.328, 0.0], [-9.228, 5.328, 0.0], [0.0, 0.0, 46.273]], "sites_fractional": [["Si", 0.9998, 0.4996, 0.5925], ["Si", 0.1631, 0.832, 0.5924], ["Si", 0.999, 0.0047, 0.5926], ["Si", 0.17, 0.3339, 0.5917], ["Si", 0.3318, 0.6672, 0.593], ["Si", 0.3325, 0.1685, 0.5918], ["Si", 0.4992, 0.4987, 0.591], ["Si", 0.666, 0.8312, 0.5925], ["Si", 0.4982, 0.9986, 0.5937], ["Si", 0.666, 0.3316, 0.591], ["Si", 0.8273, 0.6606, 0.5915], ["Si", 0.8309, 0.1666, 0.5924], ["C", 0.165, 0.6667, 0.5788], ["C", 0.3308, 0.9999, 0.5794], ["C", 0.1659, 0.1669, 0.5781], ["C", 0.3337, 0.501, 0.5788], ["C", 0.4999, 0.8324, 0.5793], ["C", 0.4997, 0.3327, 0.5781], ["C", 0.6646, 0.6651, 0.5783], ["C", 0.8317, 0.0005, 0.5793], ["C", 0.6653, 0.1653, 0.5789], ["C", 0.8336, 0.4983, 0.578], ["C", 0.9955, 0.8334, 0.58], ["C", 0.0009, 0.3329, 0.5795], ["Si", 0.1664, 0.6667, 0.538], ["Si", 0.3329, 0.9999, 0.5383], ["Si", 0.1664, 0.1665, 0.5376], ["Si", 0.3335, 0.5004, 0.5378], ["Si", 0.4999, 0.8331, 0.5384], ["Si", 0.4998, 0.3329, 0.5375], ["Si", 0.666, 0.6662, 0.5376], ["Si", 0.8329, 0.0002, 0.5381], ["Si", 0.6663, 0.166, 0.538], ["Si", 0.8338, 0.4997, 0.5376], ["Si", 0.9991, 0.8335, 0.5383], ["Si", 0.0003, 0.3333, 0.5381], ["C", 0.1667, 0.5, 0.5243], ["C", 0.3333, 0.8333, 0.5243], ["C", 0.1667, 1.0, 0.5243], ["C", 0.3333, 0.3333, 0.5243], ["C", 0.5, 0.6667, 0.5243], ["C", 0.5, 0.1667, 0.5243], ["C", 0.6667, 0.5, 0.5243], ["C", 0.8333, 0.8333, 0.5243], ["C", 0.6667, 1.0, 0.5243], ["C", 0.8333, 0.3333, 0.5243], ["C", 0.0, 0.6667, 0.5243], ["C", 0.0, 0.1667, 0.5243], ["Si", 0.1667, 0.5, 0.4834], ["Si", 0.3333, 0.8333, 0.4834], ["Si", 0.1667, 1.0, 0.4834], ["Si", 0.3333, 0.3333, 0.4834], ["Si", 0.5, 0.6667, 0.4834], ["Si", 0.5, 0.1667, 0.4834], ["Si", 0.6667, 0.5, 0.4834], ["Si", 0.8333, 0.8333, 0.4834], ["Si", 0.6667, 1.0, 0.4834], ["Si", 0.8333, 0.3333, 0.4834], ["Si", 0.0, 0.6667, 0.4834], ["Si", 0.0, 0.1667, 0.4834], ["C", 0.1667, 0.6667, 0.4698], ["C", 0.3333, 0.0, 0.4698], ["C", 0.1667, 0.1667, 0.4698], ["C", 0.3333, 0.5, 0.4698], ["C", 0.5, 0.8333, 0.4698], ["C", 0.5, 0.3333, 0.4698], ["C", 0.6667, 0.6667, 0.4698], ["C", 0.8333, 0.0, 0.4698], ["C", 0.6667, 0.1667, 0.4698], ["C", 0.8333, 0.5, 0.4698], ["C", 0.0, 0.8333, 0.4698], ["C", 0.0, 0.3333, 0.4698], ["Si", 0.1667, 0.6667, 0.429], ["Si", 0.3333, 0.0, 0.429], ["Si", 0.1667, 0.1667, 0.429], ["Si", 0.3333, 0.5, 0.429], ["Si", 0.5, 0.8333, 0.429], ["Si", 0.5, 0.3333, 0.429], ["Si", 0.6667, 0.6667, 0.429], ["Si", 0.8333, 0.0, 0.429], ["Si", 0.6667, 0.1667, 0.429], ["Si", 0.8333, 0.5, 0.429], ["Si", 0.0, 0.8333, 0.429], ["Si", 0.0, 0.3333, 0.429], ["C", 1.0, 0.5, 0.4155], ["C", 0.1667, 0.8333, 0.4155], ["C", 0.0, 0.0, 0.4155], ["C", 0.1667, 0.3333, 0.4155], ["C", 0.3333, 0.6667, 0.4155], ["C", 0.3333, 0.1667, 0.4155], ["C", 0.5, 0.5, 0.4155], ["C", 0.6667, 0.8333, 0.4155], ["C", 0.5, 1.0, 0.4155], ["C", 0.6667, 0.3333, 0.4155], ["C", 0.8333, 0.6667, 0.4155], ["C", 0.8333, 0.1667, 0.4155], ["Si", 1.0, 0.5, 0.3746], ["Si", 0.1667, 0.8333, 0.3746], ["Si", 0.0, 0.0, 0.3746], ["Si", 0.1667, 0.3333, 0.3746], ["Si", 0.3333, 0.6667, 0.3746], ["Si", 0.3333, 0.1667, 0.3746], ["Si", 0.5, 0.5, 0.3746], ["Si", 0.6667, 0.8333, 0.3746], ["Si", 0.5, 1.0, 0.3746], ["Si", 0.6667, 0.3333, 0.3746], ["Si", 0.8333, 0.6667, 0.3746], ["Si", 0.8333, 0.1667, 0.3746], ["C", 0.1667, 0.6667, 0.3609], ["C", 0.3333, 0.0, 0.3609], ["C", 0.1667, 0.1667, 0.3609], ["C", 0.3333, 0.5, 0.3609], ["C", 0.5, 0.8333, 0.3609], ["C", 0.5, 0.3333, 0.3609], ["C", 0.6667, 0.6667, 0.3609], ["C", 0.8333, 0.0, 0.3609], ["C", 0.6667, 0.1667, 0.3609], ["C", 0.8333, 0.5, 0.3609], ["C", 0.0, 0.8333, 0.3609], ["C", 0.0, 0.3333, 0.3609], ["H", 0.1667, 0.6667, 0.3378], ["H", 0.3333, 0.0, 0.3378], ["H", 0.1667, 0.1667, 0.3378], ["H", 0.3333, 0.5, 0.3378], ["H", 0.5, 0.8333, 0.3378], ["H", 0.5, 0.3333, 0.3378], ["H", 0.6667, 0.6667, 0.3378], ["H", 0.8333, 0.0, 0.3378], ["H", 0.6667, 0.1667, 0.3378], ["H", 0.8333, 0.5, 0.3378], ["H", 0.0, 0.8333, 0.3378], ["H", 0.0, 0.3333, 0.3378], ["Si", 0.0013, 0.4989, 0.9989], ["Si", 0.1681, 0.8319, 0.9994], ["Si", 0.9968, 0.0019, 0.0015], ["Si", 0.1723, 0.334, 0.9993], ["Si", 0.3361, 0.6676, 0.0008], ["Si", 0.3303, 0.1641, 0.9999], ["Si", 0.5029, 0.5038, 0.0012], ["Si", 0.6663, 0.8334, 0.0012], ["Si", 0.5007, 0.0009, 0.9985], ["Si", 0.6656, 0.3358, 0.9991], ["Si", 0.8294, 0.6633, 0.0003], ["Si", 0.8353, 0.1645, 0.9997], ["C", 0.1663, 0.6654, 0.0133], ["C", 0.3333, 0.9997, 0.0132], ["C", 0.1663, 0.166, 0.0137], ["C", 0.3355, 0.5009, 0.014], ["C", 0.501, 0.8351, 0.0139], ["C", 0.4987, 0.3324, 0.0129], ["C", 0.668, 0.6682, 0.0147], ["C", 0.8318, 0.0005, 0.0148], ["C", 0.6689, 0.1697, 0.0118], ["C", 0.8337, 0.499, 0.0131], ["C", 0.9994, 0.8327, 0.0125], ["C", 0.0021, 0.3326, 0.0124], ["Si", 0.1663, 0.6662, 0.0541], ["Si", 0.3332, 0.9996, 0.054], ["Si", 0.1667, 0.1667, 0.0544], ["Si", 0.3337, 0.5002, 0.0545], ["Si", 0.5, 0.8337, 0.0543], ["Si", 0.4997, 0.3327, 0.0542], ["Si", 0.6668, 0.6671, 0.0549], ["Si", 0.8328, 0.0004, 0.0549], ["Si", 0.6671, 0.1674, 0.0537], ["Si", 0.8334, 0.4995, 0.0541], ["Si", 0.9999, 0.8329, 0.0541], ["Si", 0.0004, 0.3332, 0.0538], ["C", 0.1667, 0.5, 0.0679], ["C", 0.3333, 0.8333, 0.0679], ["C", 0.1667, 1.0, 0.0679], ["C", 0.3333, 0.3333, 0.0679], ["C", 0.5, 0.6667, 0.0679], ["C", 0.5, 0.1667, 0.0679], ["C", 0.6667, 0.5, 0.0679], ["C", 0.8333, 0.8333, 0.0679], ["C", 0.6667, 1.0, 0.0679], ["C", 0.8333, 0.3333, 0.0679], ["C", 0.0, 0.6667, 0.0679], ["C", 0.0, 0.1667, 0.0679], ["Si", 0.1667, 0.5, 0.1088], ["Si", 0.3333, 0.8333, 0.1088], ["Si", 0.1667, 1.0, 0.1088], ["Si", 0.3333, 0.3333, 0.1088], ["Si", 0.5, 0.6667, 0.1088], ["Si", 0.5, 0.1667, 0.1088], ["Si", 0.6667, 0.5, 0.1088], ["Si", 0.8333, 0.8333, 0.1088], ["Si", 0.6667, 1.0, 0.1088], ["Si", 0.8333, 0.3333, 0.1088], ["Si", 0.0, 0.6667, 0.1088], ["Si", 0.0, 0.1667, 0.1088], ["C", 0.1667, 0.6667, 0.1225], ["C", 0.3333, 0.0, 0.1225], ["C", 0.1667, 0.1667, 0.1225], ["C", 0.3333, 0.5, 0.1225], ["C", 0.5, 0.8333, 0.1225], ["C", 0.5, 0.3333, 0.1225], ["C", 0.6667, 0.6667, 0.1225], ["C", 0.8333, 0.0, 0.1225], ["C", 0.6667, 0.1667, 0.1225], ["C", 0.8333, 0.5, 0.1225], ["C", 0.0, 0.8333, 0.1225], ["C", 0.0, 0.3333, 0.1225], ["Si", 0.1667, 0.6667, 0.1633], ["Si", 0.3333, 0.0, 0.1633], ["Si", 0.1667, 0.1667, 0.1633], ["Si", 0.3333, 0.5, 0.1633], ["Si", 0.5, 0.8333, 0.1633], ["Si", 0.5, 0.3333, 0.1633], ["Si", 0.6667, 0.6667, 0.1633], ["Si", 0.8333, 0.0, 0.1633], ["Si", 0.6667, 0.1667, 0.1633], ["Si", 0.8333, 0.5, 0.1633], ["Si", 0.0, 0.8333, 0.1633], ["Si", 0.0, 0.3333, 0.1633], ["C", 1.0, 0.5, 0.1767], ["C", 0.1667, 0.8333, 0.1767], ["C", 0.0, 0.0, 0.1767], ["C", 0.1667, 0.3333, 0.1767], ["C", 0.3333, 0.6667, 0.1767], ["C", 0.3333, 0.1667, 0.1767], ["C", 0.5, 0.5, 0.1767], ["C", 0.6667, 0.8333, 0.1767], ["C", 0.5, 1.0, 0.1767], ["C", 0.6667, 0.3333, 0.1767], ["C", 0.8333, 0.6667, 0.1767], ["C", 0.8333, 0.1667, 0.1767], ["Si", 1.0, 0.5, 0.2177], ["Si", 0.1667, 0.8333, 0.2177], ["Si", 0.0, 0.0, 0.2177], ["Si", 0.1667, 0.3333, 0.2177], ["Si", 0.3333, 0.6667, 0.2177], ["Si", 0.3333, 0.1667, 0.2177], ["Si", 0.5, 0.5, 0.2177], ["Si", 0.6667, 0.8333, 0.2177], ["Si", 0.5, 1.0, 0.2177], ["Si", 0.6667, 0.3333, 0.2177], ["Si", 0.8333, 0.6667, 0.2177], ["Si", 0.8333, 0.1667, 0.2177], ["C", 0.1667, 0.6667, 0.2313], ["C", 0.3333, 0.0, 0.2313], ["C", 0.1667, 0.1667, 0.2313], ["C", 0.3333, 0.5, 0.2313], ["C", 0.5, 0.8333, 0.2313], ["C", 0.5, 0.3333, 0.2313], ["C", 0.6667, 0.6667, 0.2313], ["C", 0.8333, 0.0, 0.2313], ["C", 0.6667, 0.1667, 0.2313], ["C", 0.8333, 0.5, 0.2313], ["C", 0.0, 0.8333, 0.2313], ["C", 0.0, 0.3333, 0.2313], ["H", 0.1667, 0.6667, 0.2544], ["H", 0.3333, 0.0, 0.2544], ["H", 0.1667, 0.1667, 0.2544], ["H", 0.3333, 0.5, 0.2544], ["H", 0.5, 0.8333, 0.2544], ["H", 0.5, 0.3333, 0.2544], ["H", 0.6667, 0.6667, 0.2544], ["H", 0.8333, 0.0, 0.2544], ["H", 0.6667, 0.1667, 0.2544], ["H", 0.8333, 0.5, 0.2544], ["H", 0.0, 0.8333, 0.2544], ["H", 0.0, 0.3333, 0.2544], ["Zn", 0.2967, 0.6852, 0.8786], ["O", 0.05, 0.0471, 0.7351], ["O", 0.2043, 0.4587, 0.7582], ["O", 0.347, 0.1268, 0.9035], ["O", 0.3389, 0.6677, 0.9657], ["O", 0.1436, 0.1943, 0.917], ["Zn", 0.0628, 0.3274, 0.7852], ["Ge", 0.402, 0.5373, 0.7639], ["O", 0.8717, 0.4247, 0.909], ["Ge", 0.3137, 0.5832, 0.8213], ["Ge", 0.9811, 0.1348, 0.6571], ["O", 0.1506, 0.7624, 0.7426], ["O", 0.3995, 0.7048, 0.7888], ["Zn", 0.1802, 0.8167, 0.7021], ["O", 0.7352, 0.5652, 0.911], ["O", 0.3061, 0.9682, 0.6765], ["O", 0.9428, 0.8294, 0.7776], ["Ge", 0.0904, 0.155, 0.8802], ["Ge", 0.6037, 0.8334, 0.7846], ["O", 0.8368, 0.1505, 0.963], ["Zn", 0.0405, 0.5638, 0.8299], ["O", 0.9783, 0.2969, 0.6704], ["Ge", 0.8123, 0.9736, 0.9445], ["Zn", 0.0346, 0.6039, 0.9264], ["Ge", 0.8401, 0.2325, 0.8587], ["Zn", 0.7469, 0.676, 0.7926], ["O", 0.7103, 0.9986, 0.9171], ["Zn", 0.2126, 0.6293, 0.7469], ["O", 0.4185, 0.4006, 0.7451], ["O", 0.4203, 0.2222, 0.8203], ["O", 0.0095, 0.0254, 0.6287], ["Ge", 0.7025, 0.8097, 0.6639], ["O", 0.8824, 0.4155, 0.8533], ["O", 0.5672, 0.2419, 0.7693], ["O", 0.0499, 0.7854, 0.9093], ["Ge", 0.6081, 0.7637, 0.8523], ["O", 0.1861, 0.3375, 0.628], ["Zn", 0.8233, 0.3088, 0.9435], ["O", 0.4949, 0.9976, 0.628], ["O", 0.4042, 0.89, 0.9023], ["O", 0.2456, 0.2644, 0.8594], ["O", 0.8015, 0.4584, 0.6701], ["O", 0.6703, 0.1643, 0.6787], ["O", 0.5009, 0.0024, 0.964], ["O", 0.5003, 0.4858, 0.6272], ["O", 0.43, 0.6115, 0.8533], ["O", 0.622, 0.3974, 0.8612], ["Zn", 0.1824, 0.0035, 0.6504], ["Zn", 0.2231, 0.1653, 0.7161], ["Ge", 0.3091, 0.2221, 0.9315], ["O", 0.7145, 0.4921, 0.8028], ["Zn", 0.426, 0.0756, 0.7911], ["O", 0.9918, 0.7399, 0.6867], ["Zn", 0.9843, 0.6577, 0.6496], ["O", 0.0902, 0.1586, 0.792], ["Ge", 0.6055, 0.3394, 0.8238], ["O", 0.6887, 0.6402, 0.6746], ["O", 0.2079, 0.6045, 0.9133], ["O", 0.7199, 0.4692, 0.7356], ["O", 0.817, 0.6507, 0.9644], ["O", 0.8504, 0.9758, 0.6758], ["O", 0.2447, 0.6706, 0.6838], ["O", 0.9972, 0.4858, 0.9631], ["O", 0.9781, 1.0, 0.966], ["Ge", 0.9009, 0.8038, 0.8876], ["O", 0.7991, 0.9883, 0.7749], ["O", 0.3202, 0.1524, 0.9643], ["Zn", 0.4288, 0.3044, 0.8781], ["O", 0.4134, 0.1871, 0.7179], ["O", 0.8091, 0.6351, 0.6269], ["O", 0.8341, 0.1702, 0.6285], ["O", 0.3225, 0.4703, 0.6752], ["Ge", 0.9782, 0.0138, 0.7693], ["O", 0.578, 0.9069, 0.8589], ["Zn", 0.2621, 0.2618, 0.8167], ["O", 0.5211, 0.5169, 0.966], ["Zn", 0.1602, 0.4954, 0.6518], ["O", 0.0052, 0.6122, 0.79], ["O", 0.5768, 0.9864, 0.7884], ["O", 0.6635, 0.2136, 0.8208], ["Zn", 0.3575, 0.8339, 0.9454], ["O", 0.1682, 0.1784, 0.6728], ["O", 0.1932, 0.3359, 0.9646], ["Ge", 0.0931, 0.7916, 0.7772], ["O", 0.1518, 0.8268, 0.6281], ["O", 0.4661, 0.3842, 0.9202], ["O", 0.6694, 0.3355, 0.6267], ["O", 0.5439, 0.7934, 0.6793], ["O", 0.6681, 0.3523, 0.9621], ["O", 0.6776, 0.1727, 0.8794], ["Zn", 0.4888, 0.1494, 0.6811], ["O", 0.32, 0.6623, 0.628], ["Ge", 0.5338, 0.3276, 0.741], ["Zn", 0.9947, 0.8343, 0.9484], ["Zn", 0.3545, 0.8409, 0.6503], ["O", 0.6771, 0.8237, 0.6273], ["O", 0.8662, 0.2871, 0.7755], ["O", 0.4962, 0.3454, 0.6694], ["Zn", 0.81, 0.435, 0.7718], ["O", 0.7199, 0.755, 0.8766], ["O", 0.4028, 0.6554, 0.7304], ["O", 0.0284, 0.9725, 0.87], ["Ge", 0.7495, 0.1411, 0.7976], ["O", 0.9974, 0.4964, 0.6285], ["O", 0.8991, 0.6603, 0.865], ["O", 0.1319, 0.4383, 0.8205], ["O", 0.6051, 0.6869, 0.7651], ["O", 0.6743, 0.7885, 0.8166], ["O", 0.3252, 0.1819, 0.6275], ["Ge", 0.6596, 0.4819, 0.6497], ["O", 0.8484, 0.1362, 0.8281], ["O", 0.231, 0.9371, 0.7938], ["O", 0.9643, 0.215, 0.8808], ["O", 0.878, 0.8814, 0.921], ["O", 0.6761, 0.8388, 0.9659], ["O", 0.2461, 0.6944, 0.8399], ["Ge", 0.6427, 0.4954, 0.9437], ["Zn", 0.2202, 0.492, 0.943], ["Ge", 0.804, 0.2883, 0.6571], ["O", 0.1636, 0.8238, 0.9636], ["Ge", 0.3899, 0.6401, 0.6929], ["O", 0.3818, 0.4701, 0.8019], ["Zn", 0.2369, 0.9304, 0.8995], ["Ge", 0.5904, 0.9938, 0.8921], ["Zn", 0.8212, 0.5969, 0.7043], ["Ge", 0.7966, 0.4867, 0.8816], ["Ge", 0.3372, 0.3363, 0.6514]]}, "definitions": "The barrier for holes is the channel's valence edge less the insulator's, and that for electrons is the insulator's conduction edge less the channel's. By our own rule, the glass's valence edge passes over one filled level for every 20 anions, which in oxides usually puts it 0.2 to 0.7 eV under the highest, and with nitrogen can put it further. Its conduction edge passes over up to as many empty levels that are spread over fewer than ten atoms.", "run_times": ["r²SCAN and HSE06 on the channel's crystal (8 atoms): 8 s on 16 vCPUs (Intel Xeon).", "melt, quench and vibrations of the glass with PET-MAD, 6 runs (125 atoms): 2,520 to 3,848 s each on 4 vCPUs (AMD EPYC).", "r²SCAN relaxation of the glass in the DFT code, 6 runs (125 atoms): 154 to 912 s each on 16 vCPUs (AMD EPYC, Intel Xeon).", "levels of the glass in the DFT code, once with HSE06 and twice with dielectric-dependent PBE0, 6 runs (125 atoms): 476 to 1,098 s each on 16 vCPUs (AMD EPYC, Intel Xeon).", "melt and quench of the insulator on the channel with PET-MAD, 10 runs (295 atoms): 1,031 to 1,804 s each on 16 vCPUs (AMD EPYC, Intel Xeon).", "r²SCAN relaxation of the stack in the DFT code, 10 runs (391 atoms): 221 to 898 s each on 16 vCPUs (AMD EPYC, Intel Xeon)."]}